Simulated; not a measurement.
{"formula": "Y2Ir5InGa2", "space_group": "P4/mbm", "property": "relaxed structure and formation energy", "method": {"name": "r²SCAN", "program": "our DFT code", "known_error": "On alloys and other crystals with few anions or none in our tests, it missed measured formation enthalpies by 0.05 eV per atom and volumes by 1.5% on average. Its competing phases and elements may have used any of our builds. Put on one zero, their energies agreed within 0.13 meV per atom in nine of ten, but about one magnetic run in fifty ended in another state."}, "notes": ["A learned potential took the relaxation's first steps, and DFT finished it. No distortion of lower symmetry was looked for, except any that an order of spins or orbitals brings, so the crystal may be unstable against one.", "The values with spin–orbit coupling rest on a further run, with no atom moved. All the others leave it out. In our tests on six compounds, our DFT code and VASP differed by 0.01 eV per atom on average in the coupling's effect on the formation energy.", "The hull is built from a list of measured and predicted phases of these elements, in the same method. Most of those were relaxed by a learned potential and then loosely by DFT, which in a few left the potential's cell as it was.", "In our tests the cohesive energies of 22 transition metals missed by 0.4 eV per atom on average, and a compound carries its elements' errors in proportion.", "The states at the Fermi level are averaged over about 0.1 eV.", "A label such as Ir1 counts that element's sites, in the structure's order.", "The formation energy is relative to hcp Y (ferromagnetic in r²SCAN, unlike the real metal; the moments lower that metal by about 40 meV per Y atom), fcc Ir, tetragonal In and α-Ga.", "Our list of phases has no other structure of this formula, so none was compared."], "values": {"formation_energy_eV_per_atom": -0.682, "energy_above_hull_meV_per_atom": 57, "cohesive_energy_eV_per_atom": 5.88, "band_gap_eV": 0.0, "states_at_fermi_level_per_eV_per_atom": 0.41, "unenhanced_sommerfeld_coefficient_mJ_per_K2_per_mol_of_atoms": 0.97, "density_g_per_cm3": 13.47, "volume_Å3_per_atom": 17.17, "magnetic_order": "none", "formation_energy_with_spin_orbit_eV_per_atom": -0.661, "band_gap_with_spin_orbit_eV": 0.0, "states_at_fermi_level_with_spin_orbit_per_eV_per_atom": 0.43, "dimensions_of_bonding": 3, "is_polar": false, "nearest_neighbours_Å": {"Ir–Ga": 2.49, "Y–Ga": 2.77, "Ir–In": 2.81}, "neighbours": {"Y": "3 Ga (1 at 2.77 and 2 at 2.95 Å), 10 Ir (2 at 3.01, 4 at 3.11 and 4 at 3.18 Å), 2 In at 3.59 Å and 2 Y at 3.63 Å", "Ir1": "4 Ga at 2.49 Å, 4 Ir at 2.90 Å and 4 Y at 3.01 Å", "Ir2": "2 Ga at 2.49 Å (93° apart), 2 In at 2.81 Å, 4 Ir (1 at 2.90, 2 at 3.03 and 1 at 3.06 Å) and 4 Y (2 at 3.11 and 2 at 3.18 Å)", "In": "8 Ir at 2.81 Å [cube]", "Ga": "6 Ir at 2.49 Å and 3 Y (1 at 2.77 and 2 at 2.95 Å)"}, "shortest_distances_of_other_pairs_Å": {"Ga–Ga": 3.4, "In–In": 3.63, "In–Ga": 3.85}, "lowest_mixture_of_other_formulas": [{"formula": "Y4Ir9Ga5", "space_group": "R-3m", "share_of_atoms": 0.527, "formation_energy_eV_per_atom": -0.817, "structure_is_from": "our own calculations"}, {"formula": "Y3Ir7Ga2", "space_group": "R-3m", "share_of_atoms": 0.322, "formation_energy_eV_per_atom": -0.814, "structure_is_by_analogy": true}, {"formula": "IrIn2", "space_group": "Fm-3m", "share_of_atoms": 0.121, "formation_energy_eV_per_atom": -0.282, "structure_is_from": "Alexandria"}, {"formula": "Y2Ir7In16", "space_group": "Cmmm", "share_of_atoms": 0.03, "formation_energy_eV_per_atom": -0.401, "structure_is_by_analogy": true}], "energy_above_that_mixture_meV_per_atom": 57}, "structure": {"cell": {"a": 9.724, "c": 3.632}, "sites": [["Y", "4g", 0.175, 0.675, 0], ["Ir", "2c", 0, 0.5, 0.5], ["Ir", "8j", 0.0673, 0.2098, 0.5], ["In", "2a", 0, 0, 0], ["Ga", "4g", 0.3765, 0.8765, 0]], "relaxed_in": "r²SCAN", "before_relaxation": {"source": "a calculated one from the Alexandria database", "space_group": "P4/mbm", "cell": {"a": 9.8, "c": 3.667}, "sites": [["Y", "4g", 0.1753, 0.6753, 0], ["Ir", "2c", 0, 0.5, 0.5], ["Ir", "8j", 0.066, 0.2096, 0.5], ["In", "2a", 0, 0, 0], ["Ga", "4g", 0.3767, 0.8767, 0]]}}, "notes_on_the_results": {"notes": ["No lower state came from starting with parallel spins."]}, "run_times": {"relaxation_and_ground_state": ["The learned potential PET-MAD, first guess at the structure, which DFT may not use (20 atoms): 18 s on 4 vCPUs (AMD EPYC).", "Our DFT code, r²SCAN single point, 4 runs (20 atoms): from 22 s (90 k-points, light settings) to 46 s (90 k-points, spin-polarised, light settings) on 4 vCPUs (Intel Xeon), summing to 2.4 min.", "Our DFT code, r²SCAN single point (20 atoms, 252 k-points): 19 s on 16 vCPUs (Intel Xeon).", "Our DFT code, r²SCAN relaxation (20 atoms, 108 k-points, 4 steps): 15 s on 16 vCPUs (AMD EPYC).", "Our DFT code, r²SCAN single point with band energies (20 atoms, 126 k-points, bands at 96 k-points): 21 s on 16 vCPUs (Intel Xeon).", "Our DFT code, r²SCAN single point with density of states (20 atoms, 72 k-points, 576-point k-mesh for the density of states): 19 s on 16 vCPUs (AMD EPYC).", "Our DFT code, r²SCAN+SOC single point with density of states (20 atoms, 72 k-points, 576-point k-mesh for the density of states): 77 s on 16 vCPUs (Intel Xeon).", "Together these used 51 vCPU-minutes."]}}